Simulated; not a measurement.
{"formula": "Cr3(PO4)2", "space_group": "P-1", "property": "electronic permittivity and Born charges", "method": {"name": "HSE06 perturbation theory, with the ions held, on the structure from r²SCAN+U (U = 1 eV on Cr), in its magnetic order", "program": "dft", "known_error": "In our tests of HSE06 on 15 magnetic insulators, beside four in which it gave no value or didn't finish, the electronic permittivity was typically 6% from the measured one, and no crystal's mean error was much over 10%, except in two compounds of Eu, whose values were 20 and 51% too high."}, "notes": ["The indices and the reflectance, at normal incidence, hold well below the gap and above the vibrations, and the polarisability is by Clausius and Mossotti's relation. A single permittivity is a mean over directions, and the single index and the reflectance follow from the mean electronic permittivity. The principal indices are listed lowest first, and the birefringence is their spread.", "Tensors have x along a and y in the plane of a and b, and a Born tensor is that of the atom at its site's listed position, with a row for each direction of the field. An element's sites are numbered in the structure's order.", "The structure's stability wasn't tested in HSE06.", "The remaining notes are on the crystal's structure and ground state.", "In our tests on oxides, the gap in r²SCAN with a U missed measured ones by 0.5 eV on average, and was about as often too wide as too narrow.", "r²SCAN+U can choose the wrong magnetic order, or give one to a crystal that really has none."], "structure": {"cell": {"a": 4.929, "b": 5.5, "c": 6.355, "alpha": 74.17, "beta": 87.67, "gamma": 69.36}, "sites": [["Cr", "1a", 0, 0, 0], ["Cr", "2i", 0.273, 0.2164, 0.3205], ["P", "2i", 0.3615, 0.3393, 0.7826], ["O", "2i", 0.1626, 0.6214, 0.6638], ["O", "2i", 0.2336, 0.2309, 0.0019], ["O", "2i", 0.3332, 0.6674, 0.1704], ["O", "2i", 0.3714, 0.1385, 0.6459]], "relaxed_in": "r²SCAN+U (U = 1 eV on Cr)", "starting_structure": "a calculated one from the Open Quantum Materials Database"}, "values": {"electronic_permittivity": 3.11, "refractive_index": 1.76, "principal_refractive_indices": [1.727, 1.772, 1.792], "birefringence": 0.065, "reflectance_below_the_gap": 0.076, "electronic_polarisability_Å3_per_formula_unit": 15.3, "electronic_permittivity_tensor": [[3.14, -0.04, 0.1], [-0.04, 3.14, 0.02], [0.1, 0.02, 3.06]], "born_charges_e": [{"site": "Cr1", "mean": 2.14, "tensor": [[2.75, 0, 0.38], [0.11, 2.19, -0.3], [0.1, -0.48, 1.47]]}, {"site": "Cr2", "mean": 2.28, "tensor": [[2.01, -0.27, 0.12], [-0.49, 2.23, 0.14], [0.26, 0.09, 2.61]]}, {"site": "P", "mean": 3.7, "tensor": [[3.79, -0.21, -0.01], [0, 3.76, -0.12], [-0.01, 0.22, 3.57]]}, {"site": "O1", "mean": -1.71, "tensor": [[-1.81, 0.62, -0.15], [0.62, -2.05, 0.38], [-0.17, 0.26, -1.27]]}, {"site": "O2", "mean": -1.77, "tensor": [[-1.7, -0.33, 0.48], [-0.31, -1.27, 0.01], [0.47, 0.04, -2.33]]}, {"site": "O3", "mean": -1.75, "tensor": [[-2.46, 0.11, -0.39], [0.07, -1.58, 0.32], [-0.35, 0.27, -1.2]]}, {"site": "O4", "mean": -1.83, "tensor": [[-1.2, 0.08, -0.23], [0.06, -2.18, -0.57], [-0.25, -0.64, -2.11]]}]}, "ground_state": {"method": "r²SCAN+U", "program": "dft", "energy_above_hull_meV_per_atom": 40, "magnetic_order": "antiferromagnetic"}, "run_times": {"this_property": ["HSE06 single point (26 atoms, 18 k-points, spin-polarised): 4.2 min on 16 vCPUs (AMD EPYC).", "HSE06 DFPT permittivity and Born charges with their ground state (26 atoms, 18 k-points, further k-points of its own for the field's response, spin-polarised): 6.3 min on 32 vCPUs (Intel Xeon).", "Together these used 4.5 vCPU-hours."]}}